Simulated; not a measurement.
{"formula": "B6O", "space_group": "R-3m", "property": "elastic stiffness", "method": {"name": "r²SCAN, from the stresses under strains of about 1% with the atoms relaxed, at 0 K", "program": "dft", "known_error": "In our tests of r²SCAN on semiconductors and insulators without moments, the bulk modulus was typically 6% from the measured one (167 crystals), and the shear modulus 4%, mostly too high (57)."}, "notes": ["The constants are the independent ones, in Voigt's notation, with x along a and y in the plane of a and b.", "The first three moduli are a polycrystal's, as Hill's means of Reuss's and Voigt's bounds, and they give the sound speeds and the Debye temperature. The hydrostatic bulk modulus is a single crystal's, in the limit of zero pressure. The minimum conductivity is Cahill's estimate of what vibrations alone would carry in the same solid fully disordered, at high temperature, and isn't the crystal's.", "An elastically stable crystal can still have unstable vibrations.", "The remaining notes are on the crystal's structure and ground state.", "The gap in r²SCAN is typically 20 to 30% too narrow, by our tests."], "structure": {"cell": {"a": 5.372, "c": 12.28}, "sites": [["B", "18h", 0.1104, 0.8896, 0.3875], ["B", "18h", 0.1581, 0.8419, 0.1404], ["O", "6c", 0, 0, 0.122]], "relaxed_in": "r²SCAN", "starting_structure": "a measured one from the Crystallography Open Database"}, "values": {"bulk_modulus_GPa": 237, "shear_modulus_GPa": 220, "young_modulus_GPa": 504, "poisson_ratio": 0.15, "elastically_stable": true, "elastic_constants_GPa": {"C11": 617, "C12": 127, "C13": 48.1, "C33": 482, "C44": 188, "C14": 24.4}, "density_g_per_cm3": 2.62, "hydrostatic_bulk_modulus_GPa": 234, "bulk_modulus_bounds_GPa": [234, 240], "shear_modulus_bounds_GPa": [216, 224], "universal_anisotropy_index": 0.2, "bulk_over_shear_modulus": 1.08, "young_moduli_along_x_y_z_GPa": [583, 583, 476], "linear_compressibilities_along_x_y_z_per_TPa": [1.23, 1.23, 1.83], "longitudinal_sound_speed_km_per_s": 14.2, "transverse_sound_speed_km_per_s": 9.15, "mean_sound_speed_km_per_s": 10.0, "debye_temperature_K": 1541, "minimum_lattice_thermal_conductivity_W_per_m_K": 4.8}, "measured": ["The measured bulk modulus is 230 GPa, on a hot-pressed polycrystal (quoted by Zhang et al., Physical Review B, 2011).", "The measured isotropic shear modulus is 207 GPa, by pulse-echo ultrasound, on a polycrystal (Kunka et al., Acta Materialia, 2018).", "The measured isotropic Young's modulus is 484 GPa, by pulse-echo ultrasound, on a polycrystal (Kunka et al., Acta Materialia, 2018).", "The measured hardness is 38 GPa, a Vickers hardness, on a sintered polycrystal (quoted by Chen et al., arXiv:1102.4063, 2011).", "Crystals usually soften as they warm, so a modulus that is measured at room temperature tends to lie below the true one at 0 K.", "A hardness depends on the load, and on the sample's defects and grain size.", "Measured: bulk modulus 243 GPa (polycrystal, 99% dense, pulse-echo ultrasound).", "Measured: bulk modulus 181 GPa.", "Measured: bulk modulus 223 GPa (ceramic, 298 K, with <1% boron, extrapolated to zero porosity).", "Measured: density 2.601 g/cm³.", "Measured: density 2.64 g/cm³ (B4C type, powder).", "Measured: shear modulus 198 GPa (ceramic, 298 K, with <1% B2O3, extrapolated to zero porosity).", "Measured: shear modulus 204 GPa."], "ground_state": {"method": "r²SCAN", "program": "dft", "energy_above_hull_meV_per_atom": 0, "magnetic_order": "none"}, "run_times": {"this_property": ["r²SCAN relaxation in a fixed cell for the elastic constants, 4 runs (14 atoms, 6×6×6 k-mesh, 5 steps): 8 to 13 s each on 16 vCPUs, summing to 41 s."]}}